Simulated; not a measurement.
{"material": "amorphous SiO₂/largely crystalline HfO₂ with an oxide layer of 75% Ag and 25% Ti", "family": "dipole layers between amorphous silica and largely crystalline hafnia", "design": {"dopant": "Ag", "codopant": "Ti", "share": 25}, "added_cations_1e14_per_cm2": {"Ag": 5.44, "Ti": 1.81}, "method": "Learned potentials made this structure. NEP89 quenched the two films, and PET-MAD relaxed them, and then, with every mass set to 25 u, melted the middle of the stack at 5000 K, held it at 3200 K for 4.5 ps, cooled it to 1400 K in 9 ps and then to 100 K, and relaxed it. r²SCAN at 500 eV (PAW, Γ point, dipole correction) then relaxed it for up to 12 steps, towards 0.12 eV/Å. Atoms tagged 0 stayed where the potentials put them, and those tagged 2 moved as one body. The undoped stacks' and crystalline oxides' values were calculated beforehand in the DFT code, with the same PAW files. A threshold shift is the vacuum step of a blank, which is the same stack with a layer of HfO₂, less this stack's.", "check_against_measurements": "This method missed its check: for six elements, differences between mean shifts were 0.32 V off, where 0.25 was allowed and predicting no change gives 0.44. That supports a large change's direction, and not its size. The other quantities are unchecked. No measured shift was compared for Ag. Measured with Ti alone, in other stacks: about +0.25 V for 1 nm of its oxide (Maeng et al., Applied Physics Letters 96, 082905, 2010).", "limits": "There is no silicon channel, gate metal or fixed charge, and the layer was put at the interface by hand. The potentials have no explicit long-range electrostatics. PET-MAD's energies favour large dipoles more than r²SCAN's do, so it probably exaggerates differences between layers. The slab's free faces can set its gap. The melt's height is fixed by an assumed volume for each oxide, which the added thickness mostly repeats.", "note": "This is one small glass. Its step scatters from glass to glass by 0.6 to 1.2 V, depending on the layer, so only the mean of many is a prediction. A state's shares are as the DFT code divides it among the atoms, and another division would give other shares.", "zero_of_the_shifts": "The blank only adds HfO₂ to HfO₂, which should shift nothing, yet its vacuum step lies 0.26 ± 0.05 V from that of the stack with no layer, for an unknown cause. So the zero of these shifts is unsure by about that much, and those from the blank were mostly more negative than the measured ones.", "threshold_shift_of_all_cells_V": {"mean": -0.882, "standard_error": 0.079, "cells": 122, "mean_from_the_stack_with_no_layer": -0.603}, "r2SCAN": {"vacuum_step_hafnia_less_silica_eV": -0.831, "slab_gap_eV": 2.238, "highest_filled_state_shares": {"Si": 0.02, "O": 0.46, "Hf": 0.0, "Ti": 0.0, "Ag": 0.52}, "lowest_empty_state_shares": {"Si": 0.04, "O": 0.38, "Hf": 0.03, "Ti": 0.02, "Ag": 0.54}, "threshold_shift_V": -0.642, "largest_force_left_eV_per_angstrom": 0.384, "dopants": {"Ag": {"effective_coordination_number": 2.4, "oxygen_bond_angstrom": 2.228, "share_of_its_oxygens_on_Si": 0.8, "share_of_its_oxygens_on_Hf": 0.3}, "Ti": {"effective_coordination_number": 4.51, "oxygen_bond_angstrom": 1.909, "share_of_its_oxygens_on_Si": 0.2, "share_of_its_oxygens_on_Hf": 0.8}}, "Si_O_Si_bridges": 44, "oxygens_on_one_Si": 8, "O_O_bonds": 0}, "structure_from_the_learned_potentials": {"cell_angstrom": [10.5, 10.5, 29.0], "elements": "Si Si O O O O O Si O O Si O O O Si O O O Si O O Si Si O O O O Si O O O O Si O Si O Si O Si O O O O O Si O Si Si Si O O Si Si O O O O O O Si O O O O O Si O Si Si O Si O O O O Hf O Hf Hf Hf O O O O O O Hf Hf Hf O O O Hf Hf Hf O O O O O Hf O O O O Hf Hf O O Hf O Hf O O O Hf Hf O O O Hf Hf O O Hf O Hf Hf O Hf O Hf O O O O O O O O O O O O O Ti O Ag Ag Ag O Ag Ag O O O Ti O Ag", "tags": "000111010100000011001001000110110001111011011111100000000101101100010110222122122112112112122112112122221111222212121212121111222122111111112222111111111111111", "positions_angstrom": [[7.484, 8.54, 6.464], [7.099, 0.85, 6.452], [1.597, 6.34, 6.122], [8.34, 9.698, 12.153], [6.47, 4.96, 10.065], [10.236, 0.865, 11.442], [4.735, 9.194, 9.13], [4.756, 0.737, 13.776], [6.748, 2.186, 5.586], [0.154, 3.318, 11.452], [2.865, 2.581, 6.589], [6.34, 3.605, 7.697], [8.898, 7.745, 6.511], [1.711, 3.65, 6.152], [1.023, 4.974, 6.763], [5.766, 0.5, 7.352], [5.446, 4.481, 12.349], [8.041, 4.239, 12.045], [5.43, 6.338, 6.227], [4.28, 2.982, 5.949], [7.651, 1.632, 11.21], [6.027, 9.98, 8.603], [9.657, 0.68, 8.283], [9.72, 5.331, 10.344], [5.428, 6.012, 7.842], [2.886, 7.628, 8.078], [1.308, 4.886, 8.365], [3.84, 4.702, 12.102], [1.553, 6.299, 10.527], [9.919, 5.189, 6.571], [6.548, 0.011, 10.001], [1.048, 3.397, 14.694], [6.574, 5.019, 8.479], [10.076, 2.051, 9.077], [5.82, 3.424, 6.156], [2.038, 1.822, 10.377], [8.732, 0.299, 11.044], [3.6, 6.33, 11.984], [2.358, 7.304, 11.48], [6.456, 7.503, 5.798], [4.906, 2.022, 9.966], [10.101, 5.259, 13.122], [7.07, 8.876, 8.012], [4.5, 9.651, 13.912], [6.734, 5.196, 11.647], [6.977, 6.679, 12.194], [9.649, 4.534, 11.752], [6.042, 1.269, 10.887], [2.655, 2.951, 14.52], [3.097, 2.569, 8.188], [2.08, 8.963, 5.992], [1.762, 10.338, 6.823], [2.645, 7.499, 6.474], [8.332, 1.097, 7.472], [2.472, 10.2, 8.266], [7.482, 9.965, 5.652], [10.321, 6.966, 8.522], [2.734, 8.585, 10.528], [4.007, 6.961, 5.784], [0.503, 5.833, 9.452], [5.229, 0.99, 12.213], [2.395, 1.121, 6.068], [9.144, 10.231, 9.518], [3.41, 3.989, 10.687], [0.201, 0.15, 7.152], [9.241, 6.435, 7.401], [7.943, 5.784, 8.092], [0.428, 2.018, 10.533], [3.154, 8.936, 9.0], [3.264, 1.519, 13.888], [3.369, 2.61, 9.799], [5.884, 4.93, 5.5], [5.673, 4.181, 21.484], [5.676, 7.682, 21.477], [8.201, 0.688, 21.678], [0.197, 7.664, 19.477], [8.198, 7.686, 21.675], [4.417, 0.681, 23.061], [5.388, 0.649, 19.298], [9.667, 4.184, 23.073], [2.947, 7.678, 21.668], [4.081, 4.489, 17.901], [1.072, 6.354, 15.187], [0.426, 0.694, 21.48], [4.025, 0.638, 17.73], [1.57, 5.975, 19.857], [4.418, 4.179, 23.067], [8.118, 2.392, 18.293], [2.808, 9.565, 18.004], [5.707, 2.433, 23.441], [9.525, 9.281, 19.299], [0.422, 4.182, 21.49], [9.667, 7.685, 23.062], [8.058, 5.691, 17.783], [0.235, 4.164, 19.321], [3.267, 2.427, 23.496], [1.574, 9.417, 19.736], [9.286, 0.787, 17.814], [0.458, 9.436, 23.424], [9.535, 2.422, 19.743], [1.835, 9.432, 21.957], [0.425, 7.68, 21.479], [2.951, 0.685, 21.671], [3.268, 9.429, 23.482], [6.824, 5.878, 19.726], [0.204, 0.739, 19.329], [5.472, 4.214, 19.369], [6.823, 4.084, 17.781], [8.517, 5.94, 23.495], [9.67, 0.686, 23.064], [5.678, 0.692, 21.482], [1.831, 2.432, 21.97], [9.146, 8.872, 16.285], [5.706, 9.433, 23.429], [4.34, 9.384, 19.483], [7.083, 5.934, 21.966], [2.884, 2.525, 17.947], [8.198, 4.185, 21.687], [3.2, 2.894, 16.016], [3.268, 5.934, 23.492], [5.493, 7.662, 19.312], [7.086, 9.436, 21.965], [4.276, 5.956, 19.828], [7.039, 7.619, 17.794], [8.054, 9.545, 17.939], [6.818, 2.445, 19.846], [4.416, 7.679, 23.056], [1.83, 5.929, 21.969], [8.52, 9.435, 23.493], [0.492, 8.119, 15.969], [0.457, 5.936, 23.441], [7.083, 2.436, 21.972], [6.808, 0.692, 17.836], [8.98, 5.724, 15.868], [9.343, 3.965, 17.788], [1.57, 0.832, 17.908], [6.013, 1.244, 14.668], [6.836, 9.4, 19.756], [1.1, 7.543, 17.733], [1.551, 2.496, 19.797], [8.519, 2.434, 23.5], [5.706, 5.933, 23.433], [0.459, 2.431, 23.444], [2.947, 4.181, 21.684], [4.33, 2.459, 19.431], [0.051, 4.973, 14.892], [3.151, 4.078, 13.416], [7.979, 6.726, 14.178], [2.224, 9.518, 13.891], [10.086, 8.631, 12.558], [1.642, 4.324, 17.932], [7.58, 9.971, 14.413], [5.704, 8.206, 12.991], [3.781, 7.506, 17.914], [1.484, 7.807, 12.714], [1.979, 9.349, 16.118], [3.004, 5.868, 18.455], [9.508, 6.08, 19.15], [7.154, 2.686, 13.565]]}, "structure_after_r2SCAN": {"cell_angstrom": [10.5, 10.5, 29.0], "elements": "Si Si O O O O O Si O O Si O O O Si O O O Si O O Si Si O O O O Si O O O O Si O Si O Si O Si O O O O O Si O Si Si Si O O Si Si O O O O O O Si O O O O O Si O Si Si O Si O O O O Hf O Hf Hf Hf O O O O O O Hf Hf Hf O O O Hf Hf Hf O O O O O Hf O O O O Hf Hf O O Hf O Hf O O O Hf Hf O O O Hf Hf O O Hf O Hf Hf O Hf O Hf O O O O O O O O O O O O O Ti O Ag Ag Ag O Ag Ag O O O Ti O Ag", "tags": "000111010100000011001001000110110001111011011111100000000101101100010110222122122112112112122112112122221111222212121212121111222122111111112222111111111111111", "positions_angstrom": [[7.484, 8.54, 6.464], [7.099, 0.85, 6.452], [1.597, 6.34, 6.122], [8.446, 9.743, 12.056], [6.55, 4.876, 10.055], [10.428, 0.781, 11.336], [4.735, 9.194, 9.13], [4.899, 0.769, 13.506], [6.748, 2.186, 5.586], [0.18, 3.259, 11.425], [2.865, 2.581, 6.589], [6.34, 3.605, 7.697], [8.898, 7.745, 6.511], [1.711, 3.65, 6.152], [1.023, 4.974, 6.763], [5.766, 0.5, 7.352], [5.529, 4.656, 12.332], [8.11, 4.224, 12.086], [5.43, 6.338, 6.227], [4.28, 2.982, 5.949], [7.869, 1.687, 10.965], [6.027, 9.98, 8.603], [9.657, 0.68, 8.283], [9.755, 5.294, 10.368], [5.428, 6.012, 7.842], [2.886, 7.628, 8.078], [1.308, 4.886, 8.365], [3.966, 4.811, 11.878], [1.494, 6.383, 10.583], [9.919, 5.189, 6.571], [6.566, 0.009, 9.993], [1.288, 3.111, 14.512], [6.574, 5.019, 8.479], [10.076, 2.051, 9.077], [5.82, 3.424, 6.156], [2.168, 1.932, 10.394], [8.872, 0.324, 10.954], [3.685, 6.43, 11.844], [2.384, 7.35, 11.503], [6.456, 7.503, 5.798], [5.028, 2.065, 9.814], [10.271, 5.132, 13.145], [7.07, 8.876, 8.012], [4.647, 9.695, 13.326], [6.876, 5.223, 11.608], [7.236, 6.723, 12.001], [9.732, 4.496, 11.795], [6.237, 1.407, 10.722], [2.858, 2.936, 14.129], [3.097, 2.569, 8.188], [2.08, 8.963, 5.992], [1.762, 10.338, 6.823], [2.645, 7.499, 6.474], [8.332, 1.097, 7.472], [2.472, 10.2, 8.266], [7.482, 9.965, 5.652], [10.321, 6.966, 8.522], [2.679, 8.644, 10.537], [4.007, 6.961, 5.784], [0.505, 5.839, 9.468], [5.525, 1.413, 12.123], [2.395, 1.121, 6.068], [9.202, 10.171, 9.464], [3.64, 4.152, 10.413], [0.201, 0.15, 7.152], [9.241, 6.435, 7.401], [7.943, 5.784, 8.092], [0.536, 2.027, 10.478], [3.154, 8.936, 9.0], [3.363, 1.468, 13.514], [3.497, 2.678, 9.738], [5.884, 4.93, 5.5], [6.523, 4.316, 20.702], [6.525, 7.816, 20.695], [9.051, 0.822, 20.896], [1.072, 7.794, 18.688], [9.048, 7.82, 20.893], [5.266, 0.816, 22.279], [6.245, 0.759, 18.514], [10.516, 4.318, 22.291], [3.796, 7.813, 20.886], [4.907, 4.615, 17.136], [1.81, 5.919, 14.888], [1.276, 0.829, 20.698], [4.821, 0.75, 17.009], [2.424, 6.094, 19.109], [5.268, 4.314, 22.285], [8.942, 2.541, 17.456], [3.605, 9.652, 17.175], [6.556, 2.568, 22.659], [10.372, 9.405, 18.566], [1.272, 4.316, 20.708], [10.517, 7.819, 22.28], [8.821, 5.932, 17.179], [1.075, 4.336, 18.558], [4.117, 2.562, 22.714], [2.41, 9.526, 18.928], [10.124, 0.928, 17.062], [1.308, 9.571, 22.642], [10.376, 2.648, 18.864], [2.685, 9.567, 21.175], [1.274, 7.815, 20.697], [3.8, 0.819, 20.889], [4.118, 9.564, 22.7], [7.639, 6.034, 18.99], [1.04, 0.87, 18.543], [6.283, 4.348, 18.597], [7.676, 4.251, 17.032], [9.367, 6.074, 22.713], [10.52, 0.82, 22.283], [6.527, 0.826, 20.7], [2.681, 2.566, 21.188], [10.126, 8.951, 15.681], [6.556, 9.567, 22.647], [5.156, 9.514, 18.723], [7.933, 6.068, 21.184], [3.703, 2.613, 17.288], [9.048, 4.319, 20.905], [3.839, 3.059, 15.366], [4.118, 6.069, 22.711], [6.272, 7.825, 18.549], [7.935, 9.571, 21.183], [5.095, 6.105, 19.039], [7.814, 7.79, 17.06], [8.948, 9.682, 17.184], [7.688, 2.565, 19.039], [5.265, 7.813, 22.274], [2.68, 6.063, 21.187], [9.369, 9.57, 22.711], [1.3, 7.917, 15.162], [1.307, 6.071, 22.659], [7.932, 2.57, 21.19], [7.658, 0.836, 17.01], [9.738, 6.313, 15.426], [10.235, 4.147, 16.755], [2.377, 0.937, 17.112], [6.03, 1.214, 14.582], [7.673, 9.579, 18.98], [2.022, 7.48, 17.008], [2.387, 2.598, 19.031], [9.369, 2.569, 22.718], [6.556, 6.068, 22.651], [1.308, 2.566, 22.662], [3.797, 4.315, 20.902], [5.196, 2.585, 18.702], [0.497, 4.797, 14.9], [3.093, 4.04, 12.956], [8.323, 7.089, 13.926], [2.081, 10.195, 13.116], [10.194, 8.651, 12.439], [2.478, 4.441, 17.225], [7.581, 10.192, 14.096], [5.947, 8.243, 12.684], [4.655, 7.644, 17.11], [1.631, 7.854, 12.868], [2.677, 9.276, 15.37], [3.808, 6.017, 17.654], [10.358, 6.154, 18.47], [7.151, 2.851, 13.713]]}, "run_times": ["melt and quench of 2 cells with the learned potential PET-MAD, 64 runs (159 atoms): 2,038 to 5,096 s each on 4 vCPUs (AMD EPYC, Intel Xeon).", "r²SCAN relaxation, 122 runs (159 atoms): 91 to 1,051 s each on 16 vCPUs (AMD EPYC, Intel Xeon).", "HSE06 single point, 4 runs (159 atoms): 439 to 852 s each on 16 vCPUs (AMD EPYC, Intel Xeon)."]}